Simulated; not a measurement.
{"formula": "CaF2", "space_group": "Fm-3m", "property": "the elastic constants, and the bulk, shear and Young's moduli", "method": {"name": "small strains, starting from the crystal as relaxed in r²SCAN+rVV10", "program": "our DFT code", "run_in": "r²SCAN+rVV10", "as_run": ["Our DFT code strained the relaxed crystal, in r²SCAN+rVV10."], "in_general": "The cell is strained slightly along each independent direction, its atoms are relaxed, and the elastic constants are read from the stresses, in the ground state's own method and magnetic order. The moduli are Hill's means for a dense polycrystal at 0 K. They say how a perfect crystal gives at first, and nothing of when it yields or breaks. Our DFT code, VASP or ABINIT gives the forces and stresses, and our own scripts fit the constants to them. Outside our DFT code they also relax the atoms, and they correct VASP's stress for its cutoff."}, "notes": ["Our DFT code strained the relaxed crystal, in r²SCAN+rVV10."], "structure": {"cell": {"a": 5.417}, "sites": [["Ca", "4a", 0, 0, 0], ["F", "8c", 0.25, 0.25, 0.25]], "relaxed_in": "r²SCAN+rVV10", "starting_structure": "a measured one from the Crystallography Open Database"}, "values": {"bulk_modulus_in_GPa": 93, "shear_modulus_in_GPa": 45, "Young's_modulus_in_GPa": 117}, "notes_on_the_results": {"notes": ["Elastic constants in GPa (atoms relaxed under strains of about 1%): C₁₁ = 176, C₁₂ = 51.5, C₄₄ = 36.6.", "A polycrystal, by Hill's mean: bulk modulus 93.0 GPa, shear modulus 45.3 GPa, Young's modulus 117 GPa, Poisson's ratio 0.29."]}, "run_times": {"this_calculation": ["Our DFT code, r²SCAN+rVV10 relaxation in a fixed cell for the elastic constants, 2 runs (3 atoms, 432 k-points, 3 steps): 33 s each on 4 vCPUs (Intel Xeon)."]}}